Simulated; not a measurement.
{"formula": "AgSbSe2", "space_group": "R-3m", "property": "band gap", "method": {"name": "HSE06, without phonons or spin–orbit coupling, but for the values that name the coupling", "program": "dft", "known_error": "In our tests on 80 compounds of Cu or Ag, HSE06 missed the measured gap by 0.35 eV on average, and was usually too narrow."}, "notes": ["HSE06's band edges were sought on its k-mesh, at points where the ground state's bands lie at or near their edges, and where its own levels pointed to a narrower gap. So a place that symmetry doesn't fix is usually taken from those bands, and is only rough.", "The change that spin–orbit coupling makes to the gap is from HSE06 made self-consistent with it.", "Coordinates of k are in the reciprocal axes of the conventional cell.", "The remaining notes are on the crystal's structure and ground state.", "r²SCAN puts Cu's and Ag's filled d levels too high, so such a compound's gap is typically 0.6 to 1.1 eV too narrow, and can close."], "caution": "The crystal's structure or ground state is in some doubt; see the notes after the results.", "structure": {"cell": {"a": 4.098, "c": 19.677}, "sites": [["Ag", "3a", 0, 0, 0], ["Sb", "3b", 0, 0, 0.5], ["Se", "6c", 0, 0, 0.2517]], "relaxed_in": "r²SCAN", "starting_structure": "a calculated one from the Materials Project"}, "values": {"band_gap_eV": 0.25, "gap_type": "indirect", "valence_top_at": "near k = (0.21, 0.21, 0)", "conduction_bottom_at": "zone-boundary point k = (0, 0, 1.5)", "least_direct_gap_eV": 0.97, "least_direct_gap_at": "zone-boundary point k = (0, 0, 1.5)", "band_gap_with_spin_orbit_eV": 0.22, "least_direct_gap_with_spin_orbit_eV": 0.9}, "measured": ["Measured on AgSbSe2 (Fm-3m): band gap 0.58 eV (298 K)."], "ground_state": {"method": "r²SCAN", "program": "dft", "energy_above_hull_meV_per_atom": 31, "band_gap_eV": 0.0, "band_gap_with_spin_orbit_eV": 0.0, "magnetic_order": "none"}, "notes_on_the_results": {"notes": ["The remaining notes are on the crystal's structure and ground state.", "The crystal lies 31 meV per atom above another structure of this formula, one built by analogy in space group C2/c."]}, "run_times": {"this_property": ["HSE06 single point with band energies, 2 runs (4 atoms, 196 k-points): 12 s (bands at 5 k-points) and 19 s (bands at 3 k-points) on 16 vCPUs.", "HSE06 single point (4 atoms, 196 k-points): 16 s on 16 vCPUs (AMD EPYC).", "HSE06+SOC single point with band energies, 2 runs (4 atoms, 196 k-points): 91 s (bands at 1 k-point) and 2.4 min (bands at 3 k-points) on 16 vCPUs (AMD EPYC).", "Together these used 75 vCPU-minutes."]}}